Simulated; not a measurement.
{"material": "amorphous SiO₂/largely crystalline HfO₂ with an oxide layer of 50% Mg and 50% W, at 3.6×10¹⁴ cations/cm²", "family": "thinner and thicker dipole layers between amorphous silica and largely crystalline hafnia", "design": {"dopant": "Mg", "codopant": "W", "share": 50, "cations": 4}, "added_cations_1e14_per_cm2": {"Mg": 1.81, "W": 1.81}, "method": "Learned potentials made this structure. NEP89 quenched the two films, and PET-MAD relaxed them, and then, with every mass set to 25 u, melted the middle of the stack at 5000 K, held it at 3200 K for 4.5 ps, cooled it to 1400 K in 9 ps and then to 100 K, and relaxed it. r²SCAN at 500 eV (PAW, Γ point, dipole correction) then relaxed it for up to 12 steps, towards 0.12 eV/Å. Atoms tagged 0 stayed where the potentials put them, and those tagged 2 moved as one body. The undoped stacks' and crystalline oxides' values were calculated beforehand in the DFT code, with the same PAW files. A threshold shift is the vacuum step of a blank, which is the same stack with a layer of HfO₂, less this stack's. The blank's layer has as many cations as this one. What HSE06 adds to the blank is taken from a blank with eight. No cell was tested for whether bonds still join the silica to the hafnia.", "check_against_measurements": "At this dose the method failed its check. With La, Al and Y, mean shifts from the blank were 0.165 V off, where predicting no shift gives 0.166, though the three came out in the measured order. From the stack with no layer, which wasn't the check's zero, they were 0.05 V off. The measured values were interpolated or scaled from other doses, and the other elements and quantities are unchecked at this one. Measured with Mg alone, in other stacks: −0.2 V (Ritzenthaler et al., ICICDT 2015) and −0.5 V (Sato et al., VLSI Symposium 2008), both at unknown doses. No measured shift was compared for W.", "limits": "There is no silicon channel, gate metal or fixed charge, and the layer was put at the interface by hand. The potentials have no explicit long-range electrostatics. PET-MAD's energies favour large dipoles more than r²SCAN's do, so it probably exaggerates differences between layers. The slab's free faces can set its gap. The melt's height is fixed by an assumed volume for each oxide, which the added thickness mostly repeats.", "note": "This is one small glass. Its step scatters from glass to glass by 0.6 to 1.2 V, depending on the layer, so only the mean of many is a prediction. A state's shares are as the DFT code divides it among the atoms, and another division would give other shares.", "zero_of_the_shifts": "The blank only adds HfO₂ to HfO₂, which should shift nothing, yet its vacuum step lies 0.21 ± 0.05 V from that of the stack with no layer, for an unknown cause. So the zero of these shifts is unsure by about that much, and those from the blank were mostly more negative than the measured ones.", "threshold_shift_of_all_cells_V": {"mean": -0.209, "standard_error": 0.069, "cells": 128, "mean_from_the_stack_with_no_layer": 0.004}, "r2SCAN": {"vacuum_step_hafnia_less_silica_eV": -0.388, "slab_gap_eV": 3.333, "highest_filled_state_shares": {"Si": 0.01, "O": 0.95, "Hf": 0.03, "Mg": 0.0, "W": 0.01}, "lowest_empty_state_shares": {"Si": 0.02, "O": 0.39, "Hf": 0.0, "Mg": 0.02, "W": 0.57}, "threshold_shift_V": -0.111, "largest_force_left_eV_per_angstrom": 0.097, "dopants": {"Mg": {"effective_coordination_number": 3.89, "oxygen_bond_angstrom": 2.028, "share_of_its_oxygens_on_Si": 0.44, "share_of_its_oxygens_on_Hf": 0.56}, "W": {"effective_coordination_number": 4.36, "oxygen_bond_angstrom": 1.82, "share_of_its_oxygens_on_Si": 0.3, "share_of_its_oxygens_on_Hf": 0.3}}, "Si_O_Si_bridges": 40, "oxygens_on_one_Si": 16, "O_O_bonds": 0}, "structure_from_the_learned_potentials": {"cell_angstrom": [10.5, 10.5, 29.0], "elements": "Si O O Si Si Si Si O O Si Si O Si O O O O O O Si O O Si O O O O Si O Si O Si O O O O O O Si O O O Si O Si O Si Si O Si O Si Si O O Si O O O O O O O Si O Si O O O O O O O O O O Hf O O O O O O Hf Hf O Hf Hf Hf Hf O Hf O O Hf Hf Hf O O O O O O Hf Hf O O O O O O O Hf O O Hf O O O O O Hf O Hf O O O O O O O Hf O Hf O Hf Hf O O O Hf O Hf Hf O O O O Mg O O Mg O W W O", "tags": "111001111100101010001101100110101000101010111000011100101001101101110101111211211211111112111211211121221121112122111221211122121221121121112211111111111111", "positions_angstrom": [[8.998, 8.969, 15.616], [4.894, 4.589, 10.556], [1.988, 6.24, 10.372], [3.596, 3.694, 6.6], [5.059, 10.08, 8.42], [9.2, 4.354, 14.931], [2.794, 0.819, 16.609], [0.654, 8.498, 11.006], [6.452, 1.72, 14.743], [1.764, 7.424, 11.47], [6.963, 6.134, 8.187], [6.933, 4.547, 8.478], [0.37, 10.098, 10.918], [4.485, 0.013, 5.21], [8.46, 3.14, 14.22], [4.47, 0.942, 7.724], [1.186, 6.672, 12.84], [0.477, 1.61, 7.867], [4.698, 9.013, 7.272], [1.615, 8.083, 7.059], [3.164, 8.171, 11.713], [10.201, 5.753, 9.336], [4.222, 6.594, 6.553], [0.675, 4.378, 11.547], [7.445, 3.807, 10.847], [10.227, 4.294, 7.209], [6.672, 10.283, 8.586], [4.237, 9.267, 11.219], [8.039, 10.116, 15.059], [5.058, 1.201, 6.207], [0.171, 4.738, 14.306], [3.952, 9.093, 5.808], [9.904, 10.431, 9.67], [4.401, 7.62, 5.272], [2.312, 8.982, 5.85], [0.42, 6.954, 6.986], [9.636, 5.501, 18.812], [8.428, 6.353, 7.485], [4.43, 3.315, 9.635], [5.656, 6.439, 7.295], [1.47, 9.313, 13.938], [4.059, 3.789, 8.148], [2.845, 1.223, 11.318], [3.347, 2.435, 10.42], [7.138, 3.21, 9.353], [4.502, 2.638, 5.756], [7.608, 0.792, 7.688], [0.862, 3.185, 7.684], [8.03, 2.126, 8.559], [6.826, 7.601, 10.987], [2.84, 6.952, 15.407], [0.952, 5.009, 10.073], [9.959, 5.845, 7.726], [2.048, 3.235, 6.584], [8.12, 8.154, 11.732], [10.395, 0.1, 8.121], [6.865, 7.15, 9.452], [1.39, 3.783, 9.111], [3.802, 5.15, 5.952], [4.17, 9.615, 9.648], [5.683, 8.643, 11.416], [8.996, 0.065, 7.258], [1.791, 0.307, 10.504], [6.186, 4.613, 11.566], [0.916, 9.347, 7.86], [0.207, 5.327, 12.772], [5.752, 2.391, 9.533], [3.99, 0.212, 11.921], [6.688, 1.162, 6.372], [5.864, 3.965, 12.972], [2.917, 7.122, 7.468], [6.543, 6.199, 11.869], [3.847, 10.02, 19.714], [1.33, 3.846, 19.2], [10.309, 9.39, 16.528], [6.797, 0.257, 23.79], [6.813, 0.882, 16.48], [9.434, 9.728, 18.903], [8.727, 6.033, 22.15], [0.531, 6.657, 16.876], [5.334, 5.865, 15.404], [9.991, 3.993, 21.409], [2.675, 0.904, 14.98], [8.078, 4.059, 18.275], [2.956, 8.535, 18.596], [9.206, 7.553, 20.067], [10.289, 0.697, 17.752], [5.37, 6.291, 19.247], [0.25, 2.373, 20.418], [5.324, 5.834, 22.66], [9.579, 7.979, 14.453], [5.67, 2.352, 20.826], [9.411, 2.585, 18.895], [3.637, 9.425, 22.618], [5.796, 9.955, 19.1], [10.376, 5.92, 20.859], [7.663, 7.612, 21.444], [4.571, 3.648, 15.916], [2.254, 4.483, 16.365], [2.041, 1.775, 12.612], [6.709, 4.835, 23.634], [3.997, 2.383, 19.65], [0.429, 7.534, 21.914], [5.557, 9.876, 22.6], [8.058, 7.081, 13.423], [6.531, 8.253, 19.8], [7.471, 2.7, 21.7], [6.362, 6.018, 20.963], [4.593, 7.593, 17.798], [3.717, 7.383, 20.273], [2.049, 2.496, 21.535], [6.175, 9.54, 17.137], [2.801, 0.568, 21.363], [6.122, 7.904, 22.77], [9.2, 5.715, 12.51], [9.839, 7.763, 18.116], [6.861, 3.222, 16.887], [6.442, 0.289, 20.983], [4.683, 4.12, 21.637], [6.277, 1.349, 18.599], [3.57, 6.565, 23.162], [2.955, 4.074, 20.479], [3.213, 4.845, 13.648], [6.263, 7.451, 16.411], [8.605, 9.291, 22.061], [9.949, 0.825, 21.505], [8.289, 7.956, 16.739], [8.962, 2.42, 23.739], [1.471, 1.612, 17.109], [1.898, 5.659, 21.128], [4.517, 1.311, 22.186], [6.369, 3.76, 14.842], [6.418, 3.797, 19.379], [8.239, 0.949, 22.621], [10.378, 0.233, 12.326], [10.263, 9.382, 20.779], [8.363, 4.076, 22.835], [4.034, 4.826, 18.779], [1.056, 0.666, 19.6], [7.949, 5.422, 14.918], [2.52, 7.692, 21.918], [1.516, 9.623, 21.666], [4.938, 3.081, 17.876], [0.692, 4.732, 17.469], [1.101, 8.101, 19.203], [6.821, 5.968, 17.857], [6.659, 7.892, 14.56], [9.52, 4.085, 16.531], [1.073, 7.627, 14.936], [10.428, 1.182, 14.75], [8.666, 1.244, 16.85], [8.518, 1.238, 14.093], [2.655, 9.766, 17.099], [1.262, 0.556, 13.817], [3.526, 5.306, 15.26], [4.266, 1.327, 17.055]]}, "structure_after_r2SCAN": {"cell_angstrom": [10.5, 10.5, 29.0], "elements": "Si O O Si Si Si Si O O Si Si O Si O O O O O O Si O O Si O O O O Si O Si O Si O O O O O O Si O O O Si O Si O Si Si O Si O Si Si O O Si O O O O O O O Si O Si O O O O O O O O O O Hf O O O O O O Hf Hf O Hf Hf Hf Hf O Hf O O Hf Hf Hf O O O O O O Hf Hf O O O O O O O Hf O O Hf O O O O O Hf O Hf O O O O O O O Hf O Hf O Hf Hf O O O Hf O Hf Hf O O O O Mg O O Mg O W W O", "tags": "111001111100101010001101100110101000101010111000011100101001101101110101111211211211111112111211211121221121112122111221211122121221121121112211111111111111", "positions_angstrom": [[9.123, 8.79, 15.773], [4.904, 4.514, 10.641], [1.987, 6.226, 10.367], [3.596, 3.694, 6.6], [5.059, 10.08, 8.42], [9.332, 4.232, 15.024], [2.901, 0.67, 16.743], [0.663, 8.461, 11.04], [6.603, 1.564, 14.877], [1.784, 7.391, 11.493], [6.963, 6.134, 8.187], [6.933, 4.547, 8.478], [0.408, 10.071, 10.961], [4.485, 0.013, 5.21], [8.601, 2.991, 14.347], [4.47, 0.942, 7.724], [1.259, 6.598, 12.859], [0.477, 1.61, 7.867], [4.698, 9.013, 7.272], [1.615, 8.083, 7.059], [3.183, 8.149, 11.712], [10.196, 5.739, 9.34], [4.222, 6.594, 6.553], [0.706, 4.337, 11.548], [7.457, 3.768, 10.851], [10.227, 4.294, 7.209], [6.672, 10.283, 8.586], [4.279, 9.224, 11.226], [8.182, 9.956, 15.226], [5.058, 1.201, 6.207], [0.268, 4.651, 14.341], [3.952, 9.093, 5.808], [9.96, 10.434, 9.696], [4.401, 7.62, 5.272], [2.312, 8.982, 5.85], [0.42, 6.954, 6.986], [9.776, 5.322, 18.965], [8.428, 6.353, 7.485], [4.424, 3.294, 9.649], [5.656, 6.439, 7.295], [1.558, 9.189, 14.002], [4.059, 3.789, 8.148], [2.897, 1.182, 11.374], [3.353, 2.389, 10.434], [7.136, 3.209, 9.352], [4.502, 2.638, 5.756], [7.608, 0.792, 7.688], [0.862, 3.185, 7.684], [8.03, 2.126, 8.559], [6.855, 7.512, 11.055], [2.939, 6.789, 15.51], [0.949, 4.998, 10.081], [9.959, 5.845, 7.726], [2.048, 3.235, 6.584], [8.136, 8.07, 11.827], [10.395, 0.1, 8.121], [6.886, 7.085, 9.506], [1.39, 3.783, 9.111], [3.802, 5.15, 5.952], [4.209, 9.581, 9.657], [5.707, 8.564, 11.441], [8.996, 0.065, 7.258], [1.844, 0.257, 10.569], [6.214, 4.53, 11.639], [0.916, 9.347, 7.86], [0.272, 5.259, 12.81], [5.752, 2.384, 9.514], [4.073, 0.176, 11.928], [6.688, 1.162, 6.372], [6.004, 3.864, 13.066], [2.917, 7.122, 7.468], [6.565, 6.117, 11.938], [3.991, 9.84, 19.869], [1.49, 3.67, 19.375], [10.448, 9.198, 16.672], [6.949, 0.065, 23.961], [6.946, 0.702, 16.625], [9.611, 9.53, 19.076], [8.879, 5.842, 22.321], [0.697, 6.462, 17.056], [5.446, 5.726, 15.523], [10.143, 3.801, 21.579], [2.763, 0.75, 15.111], [8.216, 3.872, 18.401], [3.082, 8.369, 18.746], [9.348, 7.359, 20.238], [10.43, 0.507, 17.922], [5.513, 6.154, 19.414], [0.403, 2.185, 20.584], [5.477, 5.642, 22.83], [9.682, 7.811, 14.585], [5.811, 2.185, 21.011], [9.606, 2.434, 19.02], [3.79, 9.233, 22.789], [5.941, 9.782, 19.269], [10.528, 5.727, 21.032], [7.816, 7.42, 21.614], [4.723, 3.521, 16.071], [2.384, 4.321, 16.513], [2.139, 1.684, 12.714], [6.862, 4.643, 23.804], [4.16, 2.204, 19.818], [0.582, 7.342, 22.084], [5.709, 9.684, 22.77], [8.138, 6.991, 13.516], [6.666, 8.068, 19.971], [7.623, 2.508, 21.871], [6.498, 5.83, 21.121], [4.711, 7.431, 17.943], [3.856, 7.217, 20.428], [2.201, 2.305, 21.705], [6.324, 9.357, 17.306], [2.954, 0.376, 21.533], [6.275, 7.712, 22.941], [9.257, 5.635, 12.569], [9.983, 7.55, 18.284], [7.0, 3.053, 17.013], [6.595, 0.097, 21.153], [4.835, 3.928, 21.807], [6.406, 1.154, 18.728], [3.723, 6.373, 23.332], [3.102, 3.883, 20.651], [3.304, 4.643, 13.793], [6.39, 7.275, 16.559], [8.758, 9.099, 22.232], [10.102, 0.633, 21.676], [8.43, 7.769, 16.893], [9.114, 2.229, 23.91], [1.586, 1.469, 17.259], [2.05, 5.468, 21.298], [4.67, 1.119, 22.357], [6.502, 3.598, 14.948], [6.606, 3.581, 19.533], [8.391, 0.757, 22.791], [10.464, 0.17, 12.402], [10.413, 9.183, 20.962], [8.516, 3.884, 23.006], [4.208, 4.646, 18.966], [1.221, 0.5, 19.756], [8.06, 5.282, 15.005], [2.673, 7.5, 22.088], [1.668, 9.432, 21.837], [5.087, 2.923, 18.023], [0.825, 4.522, 17.63], [1.244, 7.902, 19.369], [6.948, 5.793, 18.009], [6.79, 7.769, 14.722], [9.663, 3.959, 16.62], [1.191, 7.52, 15.06], [10.541, 1.01, 14.892], [8.787, 1.045, 17.053], [8.625, 1.079, 14.219], [2.762, 9.622, 17.266], [1.367, 0.437, 13.913], [3.637, 5.144, 15.39], [4.367, 1.194, 17.186]]}, "run_times": ["melt and quench of 2 cells with the learned potential PET-MAD, 64 runs (156 atoms): 2,168 to 6,032 s each on 4 vCPUs (AMD EPYC, Intel Xeon).", "r²SCAN relaxation, 128 runs (156 atoms): 76 to 901 s each on 16 vCPUs (AMD EPYC, Intel Xeon).", "HSE06 single point, 4 runs (156 atoms): 387 to 695 s each on 16 vCPUs (AMD EPYC)."]}